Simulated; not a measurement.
{"series": "decomposition of an adsorbed fragment, as the face changes (reaction: CH₃* → CH₂* + H*; crystal: InN; cover of the other sites: none; other atom's group: H; at two bonded surface atoms (In–CH₃ and N–H))", "what_changes": "the face", "about": "These values are gathered from the members' own records, and the series may have further members that aren't given here. A pair of members is compared in the methods that have both. The methods disagree on it if two put it in opposite orders, each by more than any stated margin, and it's otherwise too close to tell if one is within that margin. Signs are counted likewise. A percentage is null where the mean size is within the margin. Agreement between methods doesn't show that they're right.", "quantities": [{"quantity": "the barrier from the lowest earlier minimum on the surface to the saddle, in eV", "methods_and_checks": ["Plane-wave PAW DFT on slabs in the DFT code, with no zero-point terms. A learned potential proposed the structures, r²SCAN+rVV10 converged them, and any other method is a single point on those. This sort of step missed our check against measurements. Against a barrier that we estimated from the measured lifetime of SiH₃ on Si(001) and an assumed prefactor, with zero-point terms added and the lowest of our mechanisms, r²SCAN+rVV10 was 0.34 eV too low (36% of its size). On the same structures the error was 0.34 eV (37%) in HSE06-D3(BJ), 0.53 eV (56%) in rev-vdW-DF2, 0.40 eV (43%) in RPBE. RPBE has no dispersion term, so can put a state that dispersion binds, as it does a large adsorbed molecule, far too high. The methods' agreement is therefore also counted without it."], "members": [{"member": "(10-10)", "note": "Its own record lists a doubt.", "r²SCAN+rVV10": 1.27, "HSE06-D3(BJ)": 1.4, "rev-vdW-DF2": 1.18, "RPBE": 1.32}, {"member": "(11-20)", "note": "Its own record lists a doubt.", "r²SCAN+rVV10": 1.43, "HSE06-D3(BJ)": 1.59, "rev-vdW-DF2": 1.29, "RPBE": 1.42}], "agreement": {"margin": 0.03, "all methods but RPBE": {"on_each_member's_sign": {"agree": 2, "disagree": 0}, "on_each_pair's_order": {"agree": 1, "disagree": 0}}, "all methods": {"on_each_member's_sign": {"agree": 2, "disagree": 0}, "on_each_pair's_order": {"agree": 1, "disagree": 0}}, "HSE06-D3(BJ) against r²SCAN+rVV10": {"on_each_member's_sign": {"agree": 2, "disagree": 0}, "on_each_pair's_order": {"agree": 1, "disagree": 0}, "mean_difference": 0.145, "mean_absolute_difference_as_percent_of_the_mean_size": 10.7, "mean_absolute_difference_in_changes_between_members_as_percent_of_their_mean_size": 18.8}, "rev-vdW-DF2 against r²SCAN+rVV10": {"on_each_member's_sign": {"agree": 2, "disagree": 0}, "on_each_pair's_order": {"agree": 1, "disagree": 0}, "mean_difference": -0.115, "mean_absolute_difference_as_percent_of_the_mean_size": 8.5, "mean_absolute_difference_in_changes_between_members_as_percent_of_their_mean_size": 31.2}, "RPBE against r²SCAN+rVV10": {"on_each_member's_sign": {"agree": 2, "disagree": 0}, "on_each_pair's_order": {"agree": 1, "disagree": 0}, "mean_difference": 0.02, "mean_absolute_difference_as_percent_of_the_mean_size": 2.2, "mean_absolute_difference_in_changes_between_members_as_percent_of_their_mean_size": 37.5}}}, {"quantity": "the largest rise on the whole way from the reactants to the products, any desorption included, in eV", "methods_and_checks": ["Plane-wave PAW DFT on slabs in the DFT code, with no zero-point terms. A learned potential proposed the structures, r²SCAN+rVV10 converged them, and any other method is a single point on those. This sort of step missed our check against measurements. Against a barrier that we estimated from the measured lifetime of SiH₃ on Si(001) and an assumed prefactor, with zero-point terms added and the lowest of our mechanisms, r²SCAN+rVV10 was 0.34 eV too low (36% of its size). On the same structures the error was 0.34 eV (37%) in HSE06-D3(BJ), 0.53 eV (56%) in rev-vdW-DF2, 0.40 eV (43%) in RPBE. RPBE has no dispersion term, so can put a state that dispersion binds, as it does a large adsorbed molecule, far too high. The methods' agreement is therefore also counted without it."], "members": [{"member": "(10-10)", "note": "Its own record lists a doubt.", "r²SCAN+rVV10": 1.27, "HSE06-D3(BJ)": 1.4, "rev-vdW-DF2": 1.18, "RPBE": 1.32}, {"member": "(11-20)", "note": "Its own record lists a doubt.", "r²SCAN+rVV10": 1.43, "HSE06-D3(BJ)": 1.59, "rev-vdW-DF2": 1.29, "RPBE": 1.42}], "agreement": {"margin": 0.03, "all methods but RPBE": {"on_each_member's_sign": {"agree": 2, "disagree": 0}, "on_each_pair's_order": {"agree": 1, "disagree": 0}}, "all methods": {"on_each_member's_sign": {"agree": 2, "disagree": 0}, "on_each_pair's_order": {"agree": 1, "disagree": 0}}, "HSE06-D3(BJ) against r²SCAN+rVV10": {"on_each_member's_sign": {"agree": 2, "disagree": 0}, "on_each_pair's_order": {"agree": 1, "disagree": 0}, "mean_difference": 0.145, "mean_absolute_difference_as_percent_of_the_mean_size": 10.7, "mean_absolute_difference_in_changes_between_members_as_percent_of_their_mean_size": 18.8}, "rev-vdW-DF2 against r²SCAN+rVV10": {"on_each_member's_sign": {"agree": 2, "disagree": 0}, "on_each_pair's_order": {"agree": 1, "disagree": 0}, "mean_difference": -0.115, "mean_absolute_difference_as_percent_of_the_mean_size": 8.5, "mean_absolute_difference_in_changes_between_members_as_percent_of_their_mean_size": 31.2}, "RPBE against r²SCAN+rVV10": {"on_each_member's_sign": {"agree": 2, "disagree": 0}, "on_each_pair's_order": {"agree": 1, "disagree": 0}, "mean_difference": 0.02, "mean_absolute_difference_as_percent_of_the_mean_size": 2.2, "mean_absolute_difference_in_changes_between_members_as_percent_of_their_mean_size": 37.5}}}, {"quantity": "the reaction energy, in eV", "methods_and_checks": ["Plane-wave PAW DFT on slabs in the DFT code, with no zero-point terms. A learned potential proposed the structures, r²SCAN+rVV10 converged them, and any other method is a single point on those. This sort of step missed our check against measurements. Against a barrier that we estimated from the measured lifetime of SiH₃ on Si(001) and an assumed prefactor, with zero-point terms added and the lowest of our mechanisms, r²SCAN+rVV10 was 0.34 eV too low (36% of its size). On the same structures the error was 0.34 eV (37%) in HSE06-D3(BJ), 0.53 eV (56%) in rev-vdW-DF2, 0.40 eV (43%) in RPBE. RPBE has no dispersion term, so can put a state that dispersion binds, as it does a large adsorbed molecule, far too high. The methods' agreement is therefore also counted without it."], "members": [{"member": "(10-10)", "note": "Its own record lists a doubt.", "r²SCAN+rVV10": -0.75, "HSE06-D3(BJ)": -0.66, "rev-vdW-DF2": -0.98, "RPBE": -0.74}, {"member": "(11-20)", "note": "Its own record lists a doubt. The program warned of one of its states in HSE06-D3(BJ).", "r²SCAN+rVV10": -0.47, "HSE06-D3(BJ)": -0.34, "rev-vdW-DF2": -0.76, "RPBE": -0.46}], "agreement": {"margin": 0.03, "all methods but RPBE": {"on_each_member's_sign": {"agree": 2, "disagree": 0}, "on_each_pair's_order": {"agree": 1, "disagree": 0}}, "all methods": {"on_each_member's_sign": {"agree": 2, "disagree": 0}, "on_each_pair's_order": {"agree": 1, "disagree": 0}}, "HSE06-D3(BJ) against r²SCAN+rVV10": {"on_each_member's_sign": {"agree": 2, "disagree": 0}, "on_each_pair's_order": {"agree": 1, "disagree": 0}, "mean_difference": 0.11, "mean_absolute_difference_as_percent_of_the_mean_size": 18.0, "mean_absolute_difference_in_changes_between_members_as_percent_of_their_mean_size": 14.3}, "rev-vdW-DF2 against r²SCAN+rVV10": {"on_each_member's_sign": {"agree": 2, "disagree": 0}, "on_each_pair's_order": {"agree": 1, "disagree": 0}, "mean_difference": -0.26, "mean_absolute_difference_as_percent_of_the_mean_size": 42.6, "mean_absolute_difference_in_changes_between_members_as_percent_of_their_mean_size": 21.4}, "RPBE against r²SCAN+rVV10": {"on_each_member's_sign": {"agree": 2, "disagree": 0}, "on_each_pair's_order": {"agree": 1, "disagree": 0}, "mean_difference": 0.01, "mean_absolute_difference_as_percent_of_the_mean_size": 1.6, "mean_absolute_difference_in_changes_between_members_as_percent_of_their_mean_size": 0.0}}}]}